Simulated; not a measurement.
{"formula": "MoO2", "space_group": "P4_2/mnm", "property": "electric field gradients and quadrupole couplings", "method": {"name": "r²SCAN+U (U = 2.7 eV on Mo)", "program": "dft", "known_error": "In our tests on 74 crystals, none a known magnet or with a U, 83 quadrupole couplings lay typically 10% from the measured ones, but small ones can be far off, and in four salts with nearly degenerate d orbitals Fe's Mössbauer splittings were mostly 1.6 to 3 times too large."}, "notes": ["The gradients are for atoms at rest. Vzz is the tensor's principal value of largest size. A coupling is the size of eQVzz/h, for the isotope's tabulated quadrupole moment Q (Stone, IAEA, INDC(NDS)-0833, 2021).", "The gradients are those of the magnetic state, whose order, uneven filling of the orbitals or slight distortion can give a site a gradient or an asymmetry that the structure's symmetry forbids. Where it makes a site's atoms differ, the largest is given. An NQR line leaves out the hyperfine field of that order, which would split it.", "The remaining notes are on the crystal's structure and ground state.", "r²SCAN+U can choose the wrong magnetic order, or give one to a crystal that really has none."], "caution": "Some of these results are doubtful; see the notes after them.", "structure": {"cell": {"a": 4.655, "c": 3.201}, "sites": [["Mo", "2a", 0, 0, 0], ["O", "4f", 0.3033, 0.3033, 0]], "relaxed_in": "r²SCAN+U (U = 2.7 eV on Mo)", "starting_structure": "a calculated one from the Materials Project"}, "values": {"sites": {"Mo": {"Vzz_1e21_V_per_m2": 10.7, "asymmetry": 0.96, "isotope": "95Mo", "quadrupole_coupling_size_MHz": 5.69, "highest_NQR_line_MHz": 1.51}, "O": {"Vzz_1e21_V_per_m2": 1.02, "asymmetry": 0.49, "Vzz_axis": "at right angles to c (towards a neighbouring Mo)", "isotope": "17O", "quadrupole_coupling_size_MHz": 0.631, "highest_NQR_line_MHz": 0.182}}}, "ground_state": {"method": "r²SCAN+U", "program": "dft", "energy_above_hull_meV_per_atom": 0, "magnetic_order": "ferromagnetic"}, "notes_on_the_results": {"notes": ["By Löwdin's projections, O's p orbital along the axis of Vzz holds 1.63 electrons, and the two across it 1.66 each on average. These counts move charge from anions to cations, so they compare only between sites with like neighbours, and to about 0.03 electron. So small an imbalance says little about the gradient.", "At Mo, a coarser mesh of k-points may change the gradient by up to a quarter, or by 0.04 × 10²¹ V/m² where it is small.", "Where the asymmetry is near 1, Vzz's sign and axis say little.", "The remaining notes are on the crystal's structure and ground state.", "The crystal's relaxation moved far from the starting structure.", "The crystal's relaxation began in space group P2_1/c with 12 atoms in the primitive cell, and ended within 0.03 Å of the higher symmetry of space group P4_2/mnm.", "Learned potentials relaxed some other structures of this formula and put them higher, and DFT didn't calculate them, so one may still be lower.", "The electrons with a U may settle in several states, and this is the lowest that a search found in this cell.", "The crystal comes out as a metal with its U, which suits insulators: a U favours moments, and an order of charges or orbitals that would open a gap can be missed.", "A U works against bonds between atoms of Mo or W, and favours moments in their place: in our tests with r²SCAN, it removed the pairs of MoO₂'s measured structure, and took the real La₂Mo₂O₇ from 9 to 67 meV per atom above the hull. Here such atoms have moments and lie near enough to bond, so those moments, the structure and any gap may be false, and the crystal may seem more stable than it is."]}, "run_times": {"this_property": ["r²SCAN+U single point with electric field gradients, 2 runs (12 atoms, spin-polarised): 17 s (672 k-points) and 30 s (1,408 k-points) on 16 vCPUs (Intel Xeon).", "r²SCAN+U single point (12 atoms, 672 k-points, spin-polarised): 31 s on 16 vCPUs (Intel Xeon).", "Together these used 21 vCPU-minutes."]}}